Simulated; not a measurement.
{"material": "amorphous Si₇₂Ca₁₇Y₁₁ oxide", "nominal_atomic_percent": {"Ca": 6.13, "O": 63.96, "Si": 25.95, "Y": 3.96}, "how_its_cells_were_made": "The learned potential PET-MAD-S 1.6 cooled 6 melts of about 100 atoms (starting temperature 4100 to 4500 K) at 89 to 98 K/ps, with its pressure corrected to DFT's, to 45% of their starting temperature, and then to 300 K in a few ps. VASP, in r²SCAN+rVV10 without spin, then relaxed each glass's atoms and volume at 0 K. Springs kept the hot anions from pairing. So fast a quench leaves more disorder than a real glass has, and the composition may really crystallise or unmix.", "cells": 6, "density": {"method": "The volume that VASP's r²SCAN+rVV10 gave after the learned potential's quench.", "known_error": "It was 4% from the measured density (root mean square) in 45 oxide glasses and dense films.", "g_per_cm3": 2.77}, "thermal_conductivity": {"method": "Calculated by the harmonic theory of Allen and Feldman, in r²SCAN+rVV10 without spin, by our plane-wave PAW DFT code. That relaxed each cell's atoms again at its volume, to 0.003 eV/Å, and found its force constants by perturbation theory, at 500 eV and Γ. They were interpolated to 4×4×4 wavevectors, with the long-ranged forces of the Born charges. A mode's diffusivity sums its couplings to the others by the heat flux, and we gave that sum's delta function a Gaussian's standard deviation of 1.3 to 1.4 meV, which is four spacings of the lower half of the modes. The modes have Bose–Einstein statistics, and the structure is frozen at every temperature. Anharmonicity, the long free paths of sound waves, any electrons' heat and a film's interfaces are left out.", "known_error": "It usually reads low, and it failed its check on films. For about 55 bulk oxide glasses at room temperature, it gave a median 0.8 of the measured value, and 0.65 to 1.1 for eight in ten. About a quarter of those were measured as diffusivities, which we multiplied by our own heat capacities. For 19 oxide and nitride films the median was 0.8 too, but that range was 0.5 to 1.6, and it predicted the changes between one laboratory's films no better than assuming none. In–Zn and In–Ga–Zn oxides read 0.45 to 0.75, and no oxide of Hf or Zr could be checked. Other temperatures are nearly unchecked, and the cold values can be much lower still, as Si₃N₄'s was at 100 K.", "numerical_tests": "In tests on three to fourteen oxide cells each, other k-points, a higher cutoff or HSE06 moved the value at 300 K by under 2%. Twice the atoms moved Al₂O₃'s by 2%, and SiO₂'s by −1 ± 8%. VASP's force constants, with our own sum, agreed within 3% in two cells.", "at_300_k_w_per_m_k": 0.783, "its_standard_error_over_the_cells": 0.02, "by_cell_at_300_k_w_per_m_k": {"1": 0.729, "2": 0.791, "3": 0.858, "4": 0.723, "5": 0.799, "6": 0.796}, "thermal_diffusivity_at_300_k_mm2_per_s": 0.418, "by_temperature_w_per_m_k": {"100 K": 0.417, "150 K": 0.563, "200 K": 0.661, "250 K": 0.731, "300 K": 0.783, "400 K": 0.854, "500 K": 0.9, "600 K": 0.93}}, "minimum_thermal_conductivity": {"method": "Cahill and Pohl's formula, for comparison, with the speeds of sound from Voigt's averages of VASP's r²SCAN+rVV10 elastic constants. For those a learned potential proposed how the ions follow a strain.", "known_error": "For about 75 oxides and nitrides, the value at 300 K was a median 1.0 times the measured one, and 0.7 to 1.6 for eight in ten. Such cells' Young's moduli average about a fifth under the measured ones, so the speeds are probably a tenth low.", "longitudinal_and_transverse_speeds_km_per_s": [5.61, 3.19], "at_300_k_w_per_m_k": 1.0, "at_high_temperature_w_per_m_k": 1.1}, "thermodynamics": {"method": "Our harmonic sums over the same r²SCAN+rVV10 modes of our DFT code, at constant volume.", "known_error": "They weren't checked against measurements. They leave out anharmonicity, expansion, the glass transition and the configurational entropy.", "heat_capacity_j_per_g_k": {"100 K": 0.26, "150 K": 0.4, "200 K": 0.512, "250 K": 0.602, "300 K": 0.677, "400 K": 0.787, "500 K": 0.861, "600 K": 0.91}, "vibrational_entropy_at_300_k_j_per_k_and_mole_of_atoms": 15.9, "zero_point_energy_mev_per_atom": 94.0}, "vibrations": {"method": "Our sums over the same harmonic r²SCAN+rVV10 modes and Allen–Feldman diffusivities of our DFT code, with the cells pooled. A participation ratio is 1 where all atoms share a mode's energy equally.", "known_error": "They weren't checked against measurements. In four cells of various glasses, VASP's wavenumbers agreed within about 5 cm⁻¹ (root mean square). So small a cell describes the lowest band poorly, and overstates a localised mode's participation ratio.", "columns": ["per cent of the modes", "their mean diffusivity in mm²/s", "per cent of the conductivity at 300 K", "their mean participation ratio at Γ", "per cent of the infrared intensity at Γ, by the Born charges of every cell"], "by_wavenumber_per_cm": {"0 to 100": [6.6, 0.827, 20.4, 0.37, 0.3], "100 to 200": [14.3, 0.591, 30.4, 0.4, 2.0], "200 to 300": [14.1, 0.419, 19.7, 0.42, 4.6], "300 to 400": [12.9, 0.309, 11.9, 0.44, 6.0], "400 to 500": [12.1, 0.292, 9.2, 0.43, 11.0], "500 to 600": [6.5, 0.2, 2.9, 0.34, 4.2], "600 to 700": [4.1, 0.157, 1.1, 0.27, 2.6], "700 to 800": [5.7, 0.203, 1.6, 0.26, 4.5], "800 to 900": [4.1, 0.081, 0.4, 0.12, 7.9], "900 to 1000": [6.2, 0.138, 0.7, 0.15, 22.6], "1000 to 1100": [8.1, 0.215, 1.1, 0.21, 23.0], "1100 to 1200": [4.4, 0.247, 0.5, 0.13, 9.6], "1200 to 1300": [0.9, 0.197, 0.1, 0.06, 1.8]}}, "dielectric_response": {"method": "Perturbation theory in r²SCAN+rVV10 by our DFT code, on a shifted 2×2×2 mesh, with the ions' part from the harmonic modes at Γ. One soft mode can dominate that part in a cell, so these are medians over every cell.", "known_error": "These weren't themselves checked against measurements. In 356 oxide cells both constants were a median 2% above those of a method in VASP, whose static constant erred by about 25% against measured oxides. That one was 1.6 to 1.8 times too high for five of nine films with much La or Zr, and only 0.4 to 0.6 of the four highest measured constants, those of Nb₂O₅, SrTa₂O₆, LaLuO₃ and a bismuth borate.", "electronic_dielectric_constant": 2.49, "static_dielectric_constant": 6.3, "mean_born_charges_e": {"Ca": 2.35, "O": -1.73, "Si": 3.18, "Y": 3.49}}, "run_times": ["r²SCAN+rVV10 relaxation, perturbation theory with a field and Allen–Feldman sums in our DFT code, 6 runs (100 to 102 atoms): 432 to 603 s each on 16 vCPUs (AMD EPYC)."]}